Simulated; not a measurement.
{"material": "amorphous Ga₀.₅Y₀.₅O₀.₉₁N₀.₃₉ on 4H-SiC", "family": "amorphous insulators on GaN and silicon carbide", "design": {"channel": "4H-SiC", "host": "Ga", "guest": "Y", "share": 0.5, "nitrogen": 0.3}, "what": "one cell of amorphous Ga₀.₅Y₀.₅O₀.₉₁N₀.₃₉", "formula": "Ga25Y25N20O45", "method": "Quenched from the melt with the learned potential PET-MAD, which also gave the vibrations, and relaxed with its cell in r²SCAN (our DFT code). The gap with vibrations is from one snapshot, so its difference from the gap at rest is noisy. A gap is at Γ. It passes over one filled level for every 20 anions, and up to as many empty ones that are spread over fewer than ten atoms. The optical permittivity is from r²SCAN in VASP.", "check_against_measurements": {"summary": "Barriers for holes were compared with 18 photoemission values from three groups, mostly of simple oxides on GaN. A change of insulator within one group's values was 0.63 eV off, against 1.03 eV for predicting no change, but among the metal oxides alone it was hardly better than predicting no change. Barriers for electrons failed the same check (1.6 eV off, no better than no change), and oxynitrides, the interface's own dipole and the other properties are unchecked.", "properties": {"barrier for holes": {"bar": "missed, with an error in a change of 0.63 eV, where 0.5 was allowed and predicting no change gives 1.03", "least_change_taken_as_resolved": "0.65 eV"}}, "failed": {"barrier for electrons": "an error in a change of 1.63 eV, against a bar of 0.50 and 1.60 for predicting no change"}}, "known_limit": "Against 12 measured cases on GaN and SiC, ten of this method's conduction edges were within about 0.8 eV, as often high as low. MgO's was about 3 eV too low, and that of an oxide of Al and Ti 1.5 eV too high. So a change in the barrier for electrons between insulators was no better than predicting none.", "caveats": ["By our own rule, a cell is partly crystallised if its cations' strongest Bragg peak is over half a perfect crystal's. Glassy ones have 0.15 to 0.4 of it, and some lie between.", "The hybrid's gaps of these glasses can miss those of real films by about 2 eV either way. Silica's is 9.9 eV against a measured 8.9 (Afanas'ev and Stesmans, 2000), and MgO's barriers on GaN are 2.3 eV for holes and 0.1 for electrons, against a measured 1.2 and 2.8 (Supardan and colleagues, 2019)."], "quench_ps": 14.1, "partly_crystallised": false, "density_g_cm3": 5.076, "optical_permittivity_zz": 4.38, "gap_ev": {"r2scan": 2.232, "hse06": 3.055, "dielectric_dependent_pbe0": 3.607, "dielectric_dependent_pbe0_with_vibrations": 3.37}, "cations": {"Ga": {"anions_around": 4.04, "median_bond_angstrom": 1.899}, "Y": {"anions_around": 6.2, "median_bond_angstrom": 2.345}}, "largest_force_left_ev_angstrom": 0.033, "structure_from_learned_potential": {"lattice_angstrom": [[11.772, 0.0, 0.0], [0.0, 11.772, 0.0], [0.0, 0.0, 11.772]], "sites_fractional": [["N", 0.3426, 0.1102, 0.8037], ["Y", 0.6558, 0.4505, 0.3421], ["Y", 0.4901, 0.5086, 0.6058], ["O", 0.265, 0.9181, 0.625], ["Y", 0.915, 0.0363, 0.8094], ["N", 0.8939, 0.1098, 0.6146], ["Y", 0.3052, 0.5693, 0.3979], ["Ga", 0.3312, 0.6931, 0.9083], ["O", 0.8293, 0.8361, 0.3947], ["N", 0.007, 0.2027, 0.364], ["N", 0.5051, 0.9391, 0.691], ["O", 0.5437, 0.3032, 0.2619], ["O", 0.9031, 0.641, 0.0075], ["O", 0.4363, 0.9312, 0.4205], ["N", 0.8732, 0.6367, 0.7759], ["Y", 0.289, 0.0292, 0.474], ["Y", 0.1468, 0.4741, 0.6769], ["O", 0.5913, 0.7945, 0.2797], ["O", 0.9544, 0.2205, 0.1307], ["Y", 0.1594, 0.1991, 0.7523], ["Ga", 0.6656, 0.6924, 0.1804], ["Ga", 0.1595, 0.8031, 0.3372], ["Y", 0.7884, 0.5752, 0.6204], ["Y", 0.8924, 0.5064, 0.1335], ["Ga", 0.4503, 0.1929, 0.7083], ["O", 0.2092, 0.9513, 0.3201], ["Ga", 0.6134, 0.1818, 0.1813], ["Ga", 0.5234, 0.7954, 0.9806], ["Ga", 0.356, 0.9519, 0.7576], ["Y", 0.2933, 0.7272, 0.6381], ["N", 0.6722, 0.7847, 0.049], ["O", 0.472, 0.3472, 0.7476], ["O", 0.2641, 0.5534, 0.9703], ["O", 0.0547, 0.5133, 0.8525], ["N", 0.5625, 0.0274, 0.1732], ["Ga", 0.9386, 0.2744, 0.9569], ["O", 0.656, 0.5635, 0.4795], ["O", 0.1069, 0.0216, 0.8121], ["O", 0.5682, 0.9671, 0.939], ["Y", 0.417, 0.2688, 0.4006], ["N", 0.9961, 0.8504, 0.6509], ["Ga", 0.0027, 0.1374, 0.504], ["N", 0.9425, 0.6124, 0.4842], ["O", 0.8138, 0.9596, 0.1332], ["Ga", 0.5278, 0.0124, 0.5375], ["N", 0.0816, 0.4977, 0.1242], ["N", 0.4494, 0.1553, 0.551], ["O", 0.1773, 0.7378, 0.4807], ["Y", 0.8146, 0.9125, 0.5771], ["Ga", 0.5587, 0.5789, 0.8414], ["Ga", 0.9072, 0.2677, 0.6549], ["Ga", 0.9125, 0.0724, 0.0875], ["N", 0.2812, 0.0838, 0.0628], ["O", 0.1355, 0.0911, 0.5818], ["O", 0.0461, 0.9921, 0.098], ["Y", 0.4693, 0.4259, 0.1174], ["O", 0.1104, 0.2955, 0.9566], ["Ga", 0.5572, 0.7824, 0.6872], ["Y", 0.7657, 0.7755, 0.8418], ["O", 0.1245, 0.6543, 0.6845], ["O", 0.2992, 0.7313, 0.2862], ["Y", 0.1891, 0.9415, 0.9695], ["Y", 0.1507, 0.1144, 0.2353], ["N", 0.4702, 0.697, 0.5769], ["O", 0.2158, 0.282, 0.1794], ["Ga", 0.0356, 0.7168, 0.5647], ["Ga", 0.1299, 0.4602, 0.9764], ["O", 0.2413, 0.3623, 0.7792], ["O", 0.3994, 0.5682, 0.8001], ["O", 0.3213, 0.4988, 0.2148], ["O", 0.5461, 0.4718, 0.9541], ["O", 0.5857, 0.2533, 0.0411], ["Y", 0.4218, 0.8768, 0.2438], ["O", 0.7488, 0.1615, 0.262], ["Ga", 0.6112, 0.0104, 0.7884], ["O", 0.2742, 0.172, 0.3646], ["Y", 0.9467, 0.8075, 0.0926], ["O", 0.9236, 0.8663, 0.905], ["O", 0.6004, 0.5457, 0.1962], ["Y", 0.7161, 0.9703, 0.3122], ["O", 0.1177, 0.7706, 0.0106], ["O", 0.6443, 0.4961, 0.7387], ["O", 0.4589, 0.447, 0.43], ["Y", 0.2123, 0.6602, 0.1303], ["N", 0.5679, 0.7337, 0.8409], ["Y", 0.4516, 0.1219, 0.9781], ["O", 0.589, 0.1652, 0.8026], ["N", 0.711, 0.7596, 0.6348], ["Ga", 0.1147, 0.95, 0.6635], ["N", 0.2757, 0.8166, 0.8206], ["Ga", 0.3691, 0.415, 0.8508], ["O", 0.9688, 0.2361, 0.7991], ["O", 0.8093, 0.6466, 0.2384], ["O", 0.8548, 0.132, 0.9557], ["O", 0.8443, 0.3965, 0.2976], ["O", 0.841, 0.3882, 0.5832], ["Ga", 0.915, 0.7081, 0.3513], ["Ga", 0.2367, 0.2341, 0.032], ["Y", 0.6143, 0.7514, 0.464], ["Ga", 0.8926, 0.5268, 0.8834], ["O", 0.0594, 0.325, 0.602], ["Ga", 0.6618, 0.9445, 0.0747], ["N", 0.3823, 0.7684, 0.0496], ["N", 0.8355, 0.3986, 0.9608], ["Y", 0.6512, 0.3367, 0.8777], ["O", 0.3648, 0.32, 0.983], ["O", 0.1541, 0.4572, 0.3777], ["Y", 0.9797, 0.4165, 0.4433], ["Y", 0.0384, 0.7248, 0.834], ["Ga", 0.8829, 0.2402, 0.2734], ["O", 0.7538, 0.957, 0.7673], ["N", 0.6643, 0.9703, 0.483], ["Ga", 0.1765, 0.4219, 0.2261], ["N", 0.0405, 0.7445, 0.2524], ["O", 0.2962, 0.5309, 0.5814]]}, "structure_after_r2scan": {"lattice_angstrom": [[11.754, 0.061, 0.05], [0.061, 11.495, 0.026], [0.05, 0.026, 12.024]], "sites_fractional": [["N", 0.3405, 0.111, 0.8057], ["Y", 0.6538, 0.4446, 0.3447], ["Y", 0.4855, 0.5005, 0.6074], ["O", 0.2682, 0.9184, 0.627], ["Y", 0.9138, 0.0355, 0.8042], ["N", 0.8954, 0.1107, 0.6155], ["Y", 0.3018, 0.5645, 0.3985], ["Ga", 0.3282, 0.6916, 0.9069], ["O", 0.8479, 0.851, 0.3939], ["N", 0.0059, 0.1959, 0.3639], ["N", 0.5066, 0.9419, 0.693], ["O", 0.5393, 0.3036, 0.2598], ["O", 0.8938, 0.6417, 0.0026], ["O", 0.4411, 0.9282, 0.4257], ["N", 0.8722, 0.6381, 0.7725], ["Y", 0.2897, 0.0282, 0.476], ["Y", 0.1421, 0.4723, 0.6765], ["O", 0.5991, 0.796, 0.2834], ["O", 0.948, 0.2209, 0.1329], ["Y", 0.1599, 0.1983, 0.7548], ["Ga", 0.6718, 0.6936, 0.1826], ["Ga", 0.1681, 0.8, 0.3383], ["Y", 0.7851, 0.5794, 0.6185], ["Y", 0.8877, 0.5027, 0.1292], ["Ga", 0.447, 0.1966, 0.7123], ["O", 0.2213, 0.9497, 0.3206], ["Ga", 0.6126, 0.1821, 0.1803], ["Ga", 0.5234, 0.7905, 0.9806], ["Ga", 0.3556, 0.9516, 0.7582], ["Y", 0.294, 0.7232, 0.6417], ["N", 0.6685, 0.7818, 0.0504], ["O", 0.4657, 0.3524, 0.7541], ["O", 0.2688, 0.5406, 0.9661], ["O", 0.0544, 0.5162, 0.8546], ["N", 0.5607, 0.0265, 0.1757], ["Ga", 0.9374, 0.2751, 0.9504], ["O", 0.6562, 0.5642, 0.4746], ["O", 0.1057, 0.0208, 0.8111], ["O", 0.5678, 0.9676, 0.9419], ["Y", 0.4179, 0.2665, 0.3993], ["N", 0.9955, 0.8543, 0.6514], ["Ga", 0.0048, 0.1398, 0.5059], ["N", 0.9441, 0.6173, 0.4828], ["O", 0.8123, 0.9586, 0.1312], ["Ga", 0.5308, 0.0176, 0.5431], ["N", 0.0787, 0.4993, 0.1204], ["N", 0.4445, 0.1605, 0.5558], ["O", 0.1811, 0.7384, 0.4815], ["Y", 0.8144, 0.9163, 0.5749], ["Ga", 0.5545, 0.579, 0.8356], ["Ga", 0.9053, 0.2711, 0.6522], ["Ga", 0.9129, 0.0714, 0.0852], ["N", 0.2823, 0.0765, 0.0625], ["O", 0.1376, 0.0931, 0.5822], ["O", 0.0464, 0.9883, 0.1013], ["Y", 0.4724, 0.4266, 0.1155], ["O", 0.1073, 0.2898, 0.9548], ["Ga", 0.5609, 0.7817, 0.6897], ["Y", 0.7686, 0.774, 0.8555], ["O", 0.1222, 0.655, 0.6826], ["O", 0.308, 0.7275, 0.2867], ["Y", 0.1855, 0.9405, 0.9686], ["Y", 0.1481, 0.1092, 0.2387], ["N", 0.4705, 0.6931, 0.5861], ["O", 0.2061, 0.2767, 0.177], ["Ga", 0.0366, 0.721, 0.5637], ["Ga", 0.1274, 0.4592, 0.9763], ["O", 0.2381, 0.3638, 0.7813], ["O", 0.3951, 0.5748, 0.7965], ["O", 0.3201, 0.4942, 0.2135], ["O", 0.54, 0.4754, 0.9517], ["O", 0.5857, 0.2556, 0.0423], ["Y", 0.4251, 0.8837, 0.2517], ["O", 0.7445, 0.1653, 0.2659], ["Ga", 0.6101, 0.0091, 0.7928], ["O", 0.2755, 0.1712, 0.3629], ["Y", 0.9507, 0.8011, 0.0957], ["O", 0.9273, 0.8682, 0.908], ["O", 0.6133, 0.5412, 0.196], ["Y", 0.7213, 0.9695, 0.3136], ["O", 0.1192, 0.7621, 0.0083], ["O", 0.6428, 0.4948, 0.736], ["O", 0.4587, 0.4467, 0.4303], ["Y", 0.2202, 0.6592, 0.1307], ["N", 0.5732, 0.7358, 0.841], ["Y", 0.4486, 0.1235, 0.9782], ["O", 0.5882, 0.1681, 0.8047], ["N", 0.7087, 0.7625, 0.6252], ["Ga", 0.117, 0.9508, 0.6644], ["N", 0.2718, 0.8169, 0.8209], ["Ga", 0.3607, 0.4207, 0.8592], ["O", 0.9656, 0.244, 0.7943], ["O", 0.8244, 0.663, 0.228], ["O", 0.8613, 0.1299, 0.953], ["O", 0.8453, 0.3998, 0.2974], ["O", 0.8379, 0.3901, 0.576], ["Ga", 0.9242, 0.7142, 0.3492], ["Ga", 0.2325, 0.2293, 0.034], ["Y", 0.6042, 0.7535, 0.4675], ["Ga", 0.8906, 0.5279, 0.8811], ["O", 0.0571, 0.3259, 0.5953], ["Ga", 0.6593, 0.9437, 0.0773], ["N", 0.3821, 0.7578, 0.0454], ["N", 0.8319, 0.3994, 0.9594], ["Y", 0.6495, 0.3375, 0.8791], ["O", 0.3623, 0.3159, 0.9864], ["O", 0.1506, 0.4558, 0.3715], ["Y", 0.9774, 0.4207, 0.4409], ["Y", 0.0399, 0.7265, 0.8326], ["Ga", 0.8829, 0.2381, 0.2747], ["O", 0.753, 0.9537, 0.7704], ["N", 0.6655, 0.9787, 0.4801], ["Ga", 0.1725, 0.4212, 0.2226], ["N", 0.0528, 0.7426, 0.2518], ["O", 0.2932, 0.5248, 0.5798]]}, "run_times": ["r²SCAN and HSE06 on the channel's crystal in our DFT code (8 atoms): 8 s on 16 vCPUs (Intel Xeon).", "melt, quench and vibrations of the glass with PET-MAD, 6 runs (115 atoms): 844 to 1,939 s each on 4 vCPUs (AMD EPYC, Intel Xeon).", "r²SCAN relaxation of the glass in our DFT code, 6 runs (115 atoms): 233 to 443 s each on 16 vCPUs (Intel Xeon).", "levels of the glass in our DFT code, once with HSE06 and twice with dielectric-dependent PBE0, 6 runs (115 atoms): 599 to 1,135 s each on 16 vCPUs (Intel Xeon).", "melt and quench of the insulator on the channel with PET-MAD, 10 runs (289 atoms): 1,073 to 1,561 s each on 16 vCPUs (AMD EPYC).", "r²SCAN relaxation of the stack in our DFT code, 10 runs (385 atoms): 336 to 670 s each on 16 vCPUs (Intel Xeon)."]}